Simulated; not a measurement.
{"formula": "Cs2CdI4", "space_group": "P2_1/m", "property": "orbital make-up of the electronic states", "method": {"name": "r²SCAN+rVV10, with Löwdin's projections of the states", "program": "our DFT code", "known_error": "In our tests on 61 crystals, our DFT code and VASP agreed within 0.05 eV on a centre and 1 point on a share nine times in ten, but another choice of orbitals often changes a share by 10 to 60% of itself, and typically moves a centre by 0.1 eV, or by 0.3 for an early metal's d and 0.7 for a metal's p."}, "notes": ["Our DFT code projects the states on free atoms' orbitals, made orthogonal by Löwdin's method, and our own script averages over energy, so counts and shares are approximate.", "A shell's centre is the mean energy of the middle 80% of its filled states, over all its element's atoms, and its marks are the means around their 10% and 90% points. Its count includes its share of the bonds, so a formally empty shell has one too.", "In our tests against measurement (in arXiv:1505.05245 and arXiv:2007.11150), r²SCAN put the d states of Zn and Cd 1.6 to 3.2 eV too high.", "Energies are from the valence-band top, and states are counted down to −17 eV. A shell may have gaps between its marks, so its centre is a mean and needn't be a level. Weight in a distant band can pull a mark far out, and the centre too.", "The shares of the highest filled and the lowest empty state are means over any states that are degenerate with them. Those within 0.3 eV can differ, since a flatter band nearby can outweigh that state.", "The empty d shell of Cs isn't projected on, so the other atoms' shares take in part of that weight.", "These states are calculated without spin–orbit coupling, which would split Cs 5p and I 5p.", "The remaining notes are on the crystal's structure and ground state.", "The gap of a halide in r²SCAN+rVV10 is typically 25 to 35% too narrow, by our tests.", "With spin–orbit coupling a gap in r²SCAN+rVV10 is usually too narrow, so it needn't be nearer the real one than the gap without."], "caution": "Some of these results are doubtful; see the notes after them.", "values": {"filled_shells": {"Cs 5p": {"electrons_per_atom": 6.0, "centre_eV": -7.42, "lower_mark_eV": -7.6, "upper_mark_eV": -7.3}, "Cd 4d": {"electrons_per_atom": 10.0, "centre_eV": -7.71, "lower_mark_eV": -7.8, "upper_mark_eV": -7.6}, "I 5p": {"electrons_per_atom": 5.6, "centre_eV": -1.14, "lower_mark_eV": -2.4, "upper_mark_eV": -0.5}}, "shares_within_0.3_eV_of_the_valence_band_top_percent": {"I 5p": 97, "Cd 4d": 1, "the rest": 2}, "shares_within_0.3_eV_of_the_conduction_band_bottom_percent": {"I 5p": 25, "the rest": 75}, "shares_of_the_highest_filled_state_percent": {"I 5p": 97, "Cd 4d": 1, "the rest": 1}, "shares_of_the_lowest_empty_state_percent": {"I 5p": 20, "the rest": 80}}, "structure": {"cell": {"a": 7.784, "b": 8.287, "c": 11.015, "beta": 110.95}, "sites": [["Cs", "2e", 0.1575, 0.25, 0.4655], ["Cs", "2e", 0.712, 0.25, 0.9084], ["Cd", "2e", 0.5895, 0.25, 0.2793], ["I", "2e", 0.2155, 0.25, 0.1386], ["I", "2e", 0.6891, 0.25, 0.5517], ["I", "4f", 0.2401, 0.0142, 0.786]], "relaxed_in": "r²SCAN+rVV10", "starting_structure": "a measured one from the Crystallography Open Database"}, "ground_state": {"method": "r²SCAN+rVV10", "program": "our DFT code", "energy_above_hull_meV_per_atom": 0, "magnetic_order": "none"}, "notes_on_the_results": {"notes": ["The highest energy at which Cs 5p holds most of the states is −7.26 eV, and the next band begins 3.55 eV above that.", "The rest of the states lies in shells that aren't named, such as most elements' outer s, or in no orbital, as between the atoms. At the conduction-band bottom it is so large that the named shells are a poor description. Most metals' empty p shells aren't projected on, so their neighbours' counts and shares take in part of that weight."]}, "run_times": {"this_property": ["Our DFT code, r²SCAN+rVV10 single point with density of states (14 atoms, 36 k-points, 336-point k-mesh for the density of states): 57 s on 16 vCPUs (AMD EPYC)."]}}